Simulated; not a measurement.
{"formula": "TlBS3", "space_group": "P2_1/c", "property": "electronic permittivity and Born charges", "method": {"name": "HSE06 perturbation theory, with the ions held, on the structure from r²SCAN", "program": "dft", "known_error": "In our tests of HSE06 on 19 crystals without moments, the electronic permittivity was typically 2% from the measured one, and at worst 35% too low."}, "notes": ["The indices and the reflectance, at normal incidence, hold well below the gap and above the vibrations, and the polarisability is by Clausius and Mossotti's relation. A single permittivity is a mean over directions, and the single index and the reflectance follow from the mean electronic permittivity. The principal indices are listed lowest first, and the birefringence is their spread.", "Tensors have x along a and y in the plane of a and b, and a Born tensor is that of the atom at its site's listed position, with a row for each direction of the field. An element's sites are numbered in the structure's order.", "The structure's stability wasn't tested in HSE06.", "The values leave out spin–orbit coupling.", "The remaining notes are on the crystal's structure and ground state.", "The gap in r²SCAN is typically 20 to 30% too narrow, by our tests.", "With spin–orbit coupling a gap in r²SCAN is usually too narrow, so it needn't be nearer the real one than the gap without."], "caution": "Some of these results are doubtful; see the notes after them.", "values": {"electronic_permittivity": 5.51, "refractive_index": 2.35, "principal_refractive_indices": [2.293, 2.299, 2.447], "birefringence": 0.154, "reflectance_below_the_gap": 0.162, "electronic_polarisability_Å3_per_formula_unit": 15.8, "electronic_permittivity_tensor": [[5.27, 0, -0.08], [0, 5.29, 0], [-0.08, 0, 5.98]], "born_charges_e": [{"site": "Tl", "mean": 2.07, "tensor": [[2.23, -0.24, 0.26], [-0.18, 2.23, 0.13], [0.27, 0.14, 1.76]]}, {"site": "B", "mean": 1.32, "tensor": [[1.42, -0.14, -0.28], [0.04, 0.77, -0.17], [-0.56, -0.22, 1.76]]}, {"site": "S1", "mean": -1.62, "tensor": [[-1.37, 0.18, 0.17], [0.29, -1.37, 0], [0.27, 0.05, -2.11]]}, {"site": "S2", "mean": -0.89, "tensor": [[-1.22, 0.03, 0.15], [-0.04, -0.79, 0.15], [0.04, 0.4, -0.64]]}, {"site": "S3", "mean": -0.88, "tensor": [[-1.06, -0.06, -0.29], [0.12, -0.83, 0.4], [-0.02, 0.17, -0.76]]}]}, "structure": {"cell": {"a": 6.954, "b": 11.937, "c": 5.796, "beta": 113.43}, "sites": [["Tl", "4e", 0.2485, 0.087, 0.2737], ["B", "4e", 0.1997, 0.7298, 0.1416], ["S", "4e", 0.0347, 0.6967, 0.7973], ["S", "4e", 0.31, 0.5962, 0.3299], ["S", "4e", 0.4441, 0.6816, 0.6694]], "relaxed_in": "r²SCAN", "starting_structure": "a measured one from the Crystallography Open Database"}, "ground_state": {"method": "r²SCAN", "program": "dft", "energy_above_hull_meV_per_atom": 8, "magnetic_order": "none"}, "notes_on_the_results": {"notes": ["Those differ slightly, which adds to the error of any difference between the runs, and can by itself fail a check.", "The field's first k-mesh was too coarse, so HSE06's response is from a finer one."]}, "run_times": {"this_property": ["HSE06 single point (20 atoms, 12 k-points): 15 s on 16 vCPUs (AMD EPYC).", "HSE06 DFPT permittivity and Born charges with their ground state (20 atoms, 12 k-points): 11 min on 32 vCPUs (AMD EPYC).", "r²SCAN DFPT permittivity and Born charges with their ground state (20 atoms, 12 k-points): 59 s on 16 vCPUs (AMD EPYC).", "r²SCAN DFPT permittivity and Born charges with their ground state (20 atoms, 40 k-points, further k-points of its own for the field's response): 30 s on 16 vCPUs (AMD EPYC).", "HSE06 DFPT permittivity and Born charges with their ground state (20 atoms, 40 k-points, further k-points of its own for the field's response): 2.1 min on 32 vCPUs (AMD EPYC).", "Together these used 7.4 vCPU-hours."]}}